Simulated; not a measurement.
{"formula": "Sr2Zr7O16", "space_group": "R-3", "property": "point defect", "of": {"defect": "interstitial Sr"}, "method": {"name": "HSE06 supercell at one k-point, with the atoms held where r²SCAN left them after a search in PBEsol, and corrected for its size", "program": "VASP 6.6.1, with our DFT code for the band gap and the permittivities, and pydefect 0.10.1 for the correction"}, "notes": ["Charges from +2 to −4 were calculated, in a supercell of 75 atoms whose images lie 9.7 Å apart. There, at one mean-value k-point, away from Γ, VASP relaxed 15 defect structures with PBEsol, and then, with r²SCAN, the best at each charge that the defect held. A relaxation stops, often at its first step in the second functional, once it is predicted to gain under 4 meV more in the first or 8 meV in the second, and that gain is counted. One that runs out of steps may have up to 50 meV left. The size correction (after Kumagai and Oba) uses a static permittivity of 20 to 22 by axis.", "Only its likeliest places were calculated, so a lower one may have been missed. Only the nearest neighbours are listed, so longer bonds may be left out.", "The remaining notes are on the crystal's structure and ground state.", "The gap in r²SCAN is typically 20 to 30% too narrow, by our tests."], "caution": "Some of these results are doubtful; see the notes after them.", "structure": {"cell": {"a": 6.417, "c": 26.833}, "sites": [["Sr", "6c", 0, 0, 0.3335], ["Zr", "3a", 0, 0, 0], ["Zr", "18f", 0.0015, 0.3715, 0.885], ["O", "6c", 0, 0, 0.2367], ["O", "6c", 0, 0, 0.4283], ["O", "18f", 0.0057, 0.2802, 0.9577], ["O", "18f", 0.0135, 0.2898, 0.1367]], "relaxed_in": "r²SCAN", "starting_structure": "a calculated one from the Materials Project"}, "values": {"host_band_gap_eV": 5.67, "stable_charges": null, "transition_levels": [{"charges": "+2/+1", "above_valence_band_eV": 4.49, "below_conduction_band_eV": 1.18}]}, "ground_state": {"method": "r²SCAN", "program": "our DFT code", "energy_above_hull_meV_per_atom": 0, "magnetic_order": "none"}, "notes_on_the_results": {"notes": ["VASP then ran HSE06 on seven of the defect's structures and on the perfect cell, with the atoms held. Those are the states that were stable in r²SCAN or might become so, and the hybrid hasn't tested any other charge. The valence-band top is the perfect cell's highest level, moved by r²SCAN's step from its k-point to the true top, and the gap of 5.7 eV is HSE06's by our DFT code.", "The study in r²SCAN has these doubts. At a charge of −4, but for the move of the conduction-band bottom to HSE06's, electrons are bound hardly more deeply than in the perfect crystal, if at all, and may lie on the host. So that charge isn't counted. The closed shell at a charge of 0 came out unstable beside a stable open one, from whose structure it wasn't started. So a lower form or spin of it may have been missed, and its energy and levels aren't settled. A charge more negative than 0 would be unusual for this defect, and isn't counted. Whether a charge more negative than 0 is stable isn't known, since that turns on an energy that this method can't give. The hybrid ran only on its structures, so a level beside a charge of 0, −1 and −4 isn't settled here either.", "As the Fermi level rises through the gap, the defect's charge seems to go from +2 to +1, then −1, then −2, then −4. (+2/+1) lies 4.49 eV above the valence-band top and 1.18 eV below the conduction-band bottom. (+1/−1) isn't settled, and came out 4.55 eV above the valence-band top and 1.12 eV below the conduction-band bottom. It takes more than one electron at once, but there the charge 0 lies 0.10 eV higher, so near that a negative U isn't shown. (−1/−2) isn't settled, and came out 4.81 eV above the valence-band top and 0.86 eV below the conduction-band bottom. (−2/−4) isn't settled, and came out 4.92 eV above the valence-band top and 0.75 eV below the conduction-band bottom. It takes more than one electron at once (negative U), and there the charge −3 lies 0.24 eV higher.", "Counting from the valence-band top, the study from r²SCAN's energies, in the same gap, has (+2/+1) at 4.42 eV; (+1/−1) at 4.48 eV; (−1/−2) at 4.67 eV; (−2/−4) at 4.83 eV. Not all of that study's levels are settled.", "At a charge of +2, it has 7 O at 2.28 to 2.53 Å and 2 Sr at 2.76 Å. At a charge of +1, with one unpaired electron and 61% of the atoms' spin on one Zr, it has 7 O at 2.30 to 2.46 Å, 1 Zr at 2.72 Å and 2 Sr at 2.79 Å. At a charge of −1, with one unpaired electron and 67% of the atoms' spin on one Zr, it has 7 O at 2.27 to 2.46 Å and 1 Zr at 2.74 Å. At a charge of −2, it has 7 O at 2.26 to 2.49 Å and 1 Sr at 2.74 Å. At a charge of −4, it has 7 O at 2.25 to 2.49 Å and 1 Sr at 2.74 Å.", "At a charge of −1 or −2 or −4 the defect has more electrons than its kind usually holds. The extra electrons may be trapped on the host's atoms beside it, and no run shows whether they would be lower if trapped far away.", "HSE06 often makes so wide a gap too narrow, by a few tenths of an eV or, in the widest, by over 2 eV, so levels may lie further from one edge or both than is given, and one just inside the true gap may be missed."], "on_the_method": {"known_error": "This sort of defect wasn't checked systematically, but donors' levels deeper than 0.1 eV were 0.3 eV from measured ones on average, and anion vacancies' 0.5 eV."}}, "run_times": {"this_property": ["Our DFT code, r²SCAN single point (25 atoms, 32 k-points): 5 s on 4 vCPUs (AMD EPYC 9R45).", "Our DFT code, HSE06 single point with band energies (25 atoms, 25 k-points, bands at 3 k-points): 96 s on 16 vCPUs (AMD EPYC).", "Our DFT code, r²SCAN single point with band energies (25 atoms, 81 k-points, bands at 4 k-points): 15 s on 4 vCPUs (Intel Xeon 6975P-C).", "Our DFT code, r²SCAN DFPT Γ-point phonons, permittivity and Born charges with their ground state (25 atoms, 32 k-points, further k-points of its own for the field's response): 51 s on 16 vCPUs (AMD EPYC).", "pydefect, finite-size charge corrections, 25 runs: 2 to 4 s each on 4 vCPUs, summing to 55 s.", "Its runs, timed or not, include those on the perfect crystal, and the semilocal search for the defect's structures."]}}